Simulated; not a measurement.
{"formula": "Mg4In3", "space_group": "I4/mmm", "property": "Bader charges", "method": {"name": "r²SCAN, with Bader's analysis of an all-electron density by linearised augmented plane waves (LAPW), on the structure that was relaxed by PAW", "program": "The DFT code, after a first analysis in the DFT code", "known_error": "LAPW is used since a first analysis by PAW showed a very flat density between the atoms. There a small change of the density can create, remove or multiply the electrons outside the atoms, and the DFT code warns that even a small error or strain can change an atom's charge by over 1 e. We give no figure for LAPW's own error, and these values are for one functional, one volume and one k-mesh, and for its default basis. A larger basis can still change or remove a faint maximum."}, "notes": ["Sites are numbered by element in the order of the structure's list, and are given only where an element's atoms differ by 0.05 e or more.", "A Bader charge is not an oxidation state: in a salt it's usually smaller, and in an alloy it also counts how the atoms share the space.", "Our own script averages the atoms' charges, and gives any maximum of the density on a bond between two like atoms of a non-metal or metalloid to those atoms.", "Electrons between the atoms, as in an electride, count as an atom's unless the density has a maximum there."], "values": {"mean_charges_e": {"Mg": 1.28, "In": -1.67}, "charges_of_unlike_sites_e": {"In1": -2.27, "In2": -1.38}, "mean_basin_volumes_Å3": {"Mg": 9.9, "In": 41.1}, "electrons_outside_the_atoms_per_formula_unit": 0.1}, "structure": {"cell": {"a": 3.923, "c": 21.281}, "sites": [["Mg", "4e", 0, 0, 0.1448], ["Mg", "4e", 0, 0, 0.4293], ["In", "2a", 0, 0, 0], ["In", "4e", 0, 0, 0.288]], "relaxed_in": "r²SCAN", "starting_structure": "a calculated one from the Alexandria database"}, "ground_state": {"method": "r²SCAN", "program": "dft", "energy_above_hull_meV_per_atom": 64, "magnetic_order": "none"}, "notes_on_the_results": {"notes": ["The density has maxima away from the nuclei, whose 0.10 electrons per formula unit belong to no atom.", "The cell's one such maximum is faint: on the way to a nearby nucleus the density falls by only 0.066%. The charges of a formula unit's atoms add up to the electrons outside the atoms, and so depend on it too.", "No other run in this record confirms LAPW's figures.", "The remaining notes are on the crystal's structure and ground state.", "Another structure of this formula, one from Alexandria in space group Immm, lies 55 meV per atom below the crystal."]}, "run_times": {"this_property": ["r²SCAN single point with Bader charges (7 atoms, 675 k-points): 24 s on 4 vCPUs (Intel Xeon).", "r²SCAN all-electron LAPW single point with Bader charges (7 atoms, 675 k-points): 57 s on 4 vCPUs (Intel Xeon).", "Together these used 5.4 vCPU-minutes."]}}